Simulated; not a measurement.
{"material": "amorphous SiO₂/largely crystalline HfO₂ with an oxide layer of 75% Zr and 25% Y", "family": "dipole layers between amorphous silica and largely crystalline hafnia", "design": {"dopant": "Y", "codopant": "Zr", "share": 75}, "added_cations_1e14_per_cm2": {"Y": 1.81, "Zr": 5.44}, "method": "Learned potentials made this structure. NEP89 quenched the two films, and PET-MAD relaxed them, and then, with every mass set to 25 u, melted the middle of the stack at 5000 K, held it at 3200 K for 4.5 ps, cooled it to 1400 K in 9 ps and then to 100 K, and relaxed it. r²SCAN at 500 eV (PAW, Γ point, dipole correction) then relaxed it for up to 12 steps, towards 0.12 eV/Å. Atoms tagged 0 stayed where the potentials put them, and those tagged 2 moved as one body. The undoped stacks' and crystalline oxides' values were calculated beforehand in the DFT code, with the same PAW files. A threshold shift is the vacuum step of a blank, which is the same stack with a layer of HfO₂, less this stack's.", "check_against_measurements": "This method missed its check: for six elements, differences between mean shifts were 0.32 V off, where 0.25 was allowed and predicting no change gives 0.44. That supports a large change's direction, and not its size. The other quantities are unchecked. Measured with Y alone, in other stacks: −0.14 V for 0.1 nm of its oxide, and −0.22 V for 0.7 nm (Zheng et al., IEEE Transactions on Electron Devices, 2022). No measured shift was compared for Zr.", "limits": "There is no silicon channel, gate metal or fixed charge, and the layer was put at the interface by hand. The potentials have no explicit long-range electrostatics. PET-MAD's energies favour large dipoles more than r²SCAN's do, so it probably exaggerates differences between layers. The slab's free faces can set its gap. The melt's height is fixed by an assumed volume for each oxide, which the added thickness mostly repeats.", "note": "This is one small glass. Its step scatters from glass to glass by 0.6 to 1.2 V, depending on the layer, so only the mean of many is a prediction. A state's shares are as the DFT code divides it among the atoms, and another division would give other shares.", "zero_of_the_shifts": "The blank only adds HfO₂ to HfO₂, which should shift nothing, yet its vacuum step lies 0.26 ± 0.05 V from that of the stack with no layer, for an unknown cause. So the zero of these shifts is unsure by about that much, and those from the blank were mostly more negative than the measured ones. This layer's mean shift is negative from the blank and positive from the stack with no layer, so the calculation doesn't show which way it moves a threshold.", "threshold_shift_of_all_cells_V": {"mean": -0.12, "standard_error": 0.061, "cells": 127, "mean_from_the_stack_with_no_layer": 0.141}, "r2SCAN": {"vacuum_step_hafnia_less_silica_eV": -1.379, "slab_gap_eV": 4.21, "highest_filled_state_shares": {"O": 0.95, "Si": 0.0, "Hf": 0.04, "Zr": 0.0, "Y": 0.0}, "lowest_empty_state_shares": {"O": 0.35, "Si": 0.0, "Hf": 0.22, "Zr": 0.43, "Y": 0.0}, "threshold_shift_V": 0.631, "largest_force_left_eV_per_angstrom": 0.107, "dopants": {"Y": {"effective_coordination_number": 4.61, "oxygen_bond_angstrom": 2.205, "share_of_its_oxygens_on_Si": 0.56, "share_of_its_oxygens_on_Hf": 0.44}, "Zr": {"effective_coordination_number": 4.85, "oxygen_bond_angstrom": 2.065, "share_of_its_oxygens_on_Si": 0.19, "share_of_its_oxygens_on_Hf": 0.81}}, "Si_O_Si_bridges": 43, "oxygens_on_one_Si": 10, "O_O_bonds": 0}, "structure_from_the_learned_potentials": {"cell_angstrom": [10.5, 10.5, 29.0], "elements": "O Si Si O Si Si O O O O O O O O Si Si O Si O O Si O Si O O O O O O O O O Si Si Si Si O Si O O O O O O O O O Si Si Si O O Si O Si Si Si O O Si O Si O O O O O O O O Si O O O O Hf O Hf Hf O O Hf O O Hf O O O O O O O O O Hf O O O O Hf Hf O Hf Hf Hf O O Hf O Hf O O Hf Hf Hf O Hf O Hf Hf O Hf O O O O O O O O O O O O Hf O O Hf O O Hf Hf O O O O O Zr O O O O O Zr O O O O Zr Y O Zr O Zr Y O Zr", "tags": "00111101010010011110101010000111100000111001111110000100010111100000100121211221211121122222111212121221122221222221121211111112212111122221121211111111111111111111111", "positions_angstrom": [[3.792, 8.636, 7.542], [7.759, 6.128, 5.809], [8.541, 1.132, 8.545], [8.621, 7.809, 14.709], [10.227, 8.871, 8.658], [1.672, 9.847, 10.858], [2.529, 9.743, 5.613], [3.984, 5.319, 9.736], [0.84, 8.974, 7.416], [9.567, 7.381, 8.844], [9.82, 1.981, 7.944], [0.315, 0.647, 5.924], [0.571, 8.992, 10.009], [5.934, 2.507, 5.518], [5.158, 8.145, 8.283], [5.739, 0.113, 11.969], [8.1, 3.557, 11.91], [3.166, 1.104, 8.96], [1.76, 2.026, 15.977], [5.305, 6.587, 7.901], [0.188, 0.423, 12.848], [7.894, 6.068, 7.42], [3.522, 5.647, 11.248], [7.062, 10.428, 5.472], [6.248, 3.376, 9.852], [6.581, 5.103, 5.36], [7.075, 1.338, 7.67], [5.059, 8.904, 5.235], [7.426, 7.683, 5.4], [5.018, 8.33, 9.849], [2.043, 6.103, 11.578], [5.752, 0.976, 10.62], [7.855, 3.465, 10.29], [0.003, 4.905, 5.948], [1.467, 10.311, 6.697], [2.9, 5.617, 5.742], [6.392, 8.9, 7.54], [5.436, 4.038, 5.826], [4.041, 4.49, 12.26], [6.596, 9.036, 11.775], [8.365, 1.947, 9.93], [0.161, 3.307, 5.794], [8.515, 2.015, 5.622], [4.611, 6.888, 11.953], [7.645, 6.398, 19.531], [0.836, 0.652, 11.376], [3.54, 2.395, 9.986], [8.849, 2.949, 13.243], [5.171, 2.147, 9.644], [7.073, 1.446, 6.052], [10.377, 5.223, 7.546], [4.625, 1.343, 8.25], [3.629, 8.592, 5.906], [8.615, 4.759, 9.553], [6.535, 8.962, 5.901], [9.963, 1.967, 6.324], [4.356, 5.309, 8.165], [1.396, 0.684, 13.877], [9.2, 5.596, 5.226], [1.961, 0.512, 15.396], [2.885, 10.338, 9.92], [5.083, 8.37, 11.451], [9.061, 10.065, 8.587], [1.372, 5.433, 5.274], [4.016, 4.548, 5.155], [2.956, 5.472, 7.367], [5.168, 4.098, 7.441], [2.117, 0.875, 7.771], [9.388, 1.422, 12.972], [3.246, 7.139, 5.334], [9.157, 5.873, 8.399], [4.38, 9.705, 12.088], [4.329, 7.473, 23.845], [3.32, 8.124, 17.28], [0.832, 10.287, 23.8], [5.949, 0.314, 19.832], [4.689, 9.065, 20.073], [0.831, 3.667, 22.31], [4.332, 8.919, 22.323], [7.905, 1.166, 19.302], [6.083, 5.082, 21.829], [2.575, 4.832, 19.629], [0.776, 7.721, 17.687], [6.116, 10.023, 17.929], [4.33, 3.666, 22.313], [6.413, 0.758, 13.222], [0.936, 3.681, 20.218], [6.083, 10.332, 21.839], [0.83, 5.033, 23.786], [7.829, 10.287, 23.8], [7.833, 5.034, 23.786], [2.581, 5.081, 21.83], [7.866, 3.699, 20.172], [8.635, 10.379, 15.561], [2.399, 1.437, 19.805], [7.828, 2.229, 23.841], [6.09, 8.618, 14.991], [7.828, 7.474, 23.844], [0.991, 9.988, 16.138], [6.08, 6.329, 23.416], [2.256, 8.379, 19.049], [4.329, 2.227, 23.844], [0.831, 8.921, 22.326], [9.561, 3.043, 19.311], [7.932, 0.825, 17.147], [2.582, 2.552, 22.028], [9.581, 7.806, 22.034], [7.831, 8.92, 22.324], [9.58, 10.333, 21.844], [6.136, 4.815, 19.629], [6.08, 7.806, 22.033], [2.58, 10.333, 21.841], [9.58, 6.328, 23.416], [9.579, 1.086, 23.425], [2.58, 6.329, 23.416], [0.535, 8.928, 20.142], [6.201, 7.824, 19.217], [0.831, 2.229, 23.84], [9.491, 10.225, 19.746], [6.08, 1.082, 23.422], [10.017, 9.44, 13.026], [7.312, 6.905, 15.855], [1.442, 6.503, 19.714], [4.362, 3.875, 15.321], [0.196, 1.339, 19.654], [5.998, 7.504, 17.272], [9.964, 4.791, 18.291], [9.58, 2.554, 22.03], [4.335, 10.285, 23.797], [4.389, 1.378, 19.964], [4.332, 5.033, 23.786], [2.609, 2.917, 18.463], [6.105, 4.308, 17.725], [2.398, 10.323, 18.785], [2.069, 6.727, 16.31], [9.582, 5.081, 21.828], [6.079, 2.554, 22.029], [7.829, 3.668, 22.311], [2.581, 7.807, 22.033], [4.336, 3.973, 20.244], [2.766, 3.585, 16.58], [2.581, 1.084, 23.423], [7.678, 9.129, 20.191], [0.831, 7.473, 23.844], [2.935, 5.356, 17.672], [6.31, 5.562, 14.628], [3.308, 6.712, 14.75], [9.765, 6.6, 18.932], [8.837, 7.285, 17.277], [3.513, 0.005, 15.568], [9.252, 9.794, 17.879], [1.206, 4.748, 15.952], [2.062, 8.882, 12.057], [4.864, 9.242, 16.386], [4.893, 6.416, 19.596], [8.217, 5.007, 16.119], [10.062, 3.885, 13.805], [6.34, 1.774, 16.488], [6.444, 3.656, 15.906], [0.823, 7.463, 12.824], [9.212, 2.469, 17.292], [9.954, 8.75, 16.134], [0.713, 7.422, 15.016], [4.497, 5.436, 13.932], [7.834, 9.649, 13.707], [7.989, 2.899, 14.636], [9.783, 3.914, 15.826]]}, "structure_after_r2SCAN": {"cell_angstrom": [10.5, 10.5, 29.0], "elements": "O Si Si O Si Si O O O O O O O O Si Si O Si O O Si O Si O O O O O O O O O Si Si Si Si O Si O O O O O O O O O Si Si Si O O Si O Si Si Si O O Si O Si O O O O O O O O Si O O O O Hf O Hf Hf O O Hf O O Hf O O O O O O O O O Hf O O O O Hf Hf O Hf Hf Hf O O Hf O Hf O O Hf Hf Hf O Hf O Hf Hf O Hf O O O O O O O O O O O O Hf O O Hf O O Hf Hf O O O O O Zr O O O O O Zr O O O O Zr Y O Zr O Zr Y O Zr", "tags": "00111101010010011110101010000111100000111001111110000100010111100000100121211221211121122222111212121221122221222221121211111112212111122221121211111111111111111111111", "positions_angstrom": [[3.792, 8.636, 7.542], [7.759, 6.128, 5.809], [8.54, 1.136, 8.547], [8.846, 7.927, 14.602], [10.233, 8.876, 8.662], [1.74, 9.833, 10.812], [2.529, 9.743, 5.613], [4.01, 5.301, 9.741], [0.84, 8.974, 7.416], [9.571, 7.386, 8.84], [9.82, 1.981, 7.944], [0.315, 0.647, 5.924], [0.57, 9.004, 10.022], [5.934, 2.507, 5.518], [5.158, 8.145, 8.283], [5.836, 0.13, 11.949], [8.177, 3.621, 11.894], [3.18, 1.087, 8.954], [2.049, 2.144, 15.94], [5.305, 6.587, 7.901], [0.426, 0.59, 12.824], [7.894, 6.068, 7.42], [3.582, 5.66, 11.258], [7.062, 10.428, 5.472], [6.255, 3.37, 9.87], [6.581, 5.103, 5.36], [7.075, 1.338, 7.67], [5.059, 8.904, 5.235], [7.426, 7.683, 5.4], [5.051, 8.353, 9.846], [2.11, 6.134, 11.583], [5.788, 0.948, 10.575], [7.869, 3.473, 10.29], [0.003, 4.905, 5.948], [1.467, 10.311, 6.697], [2.9, 5.617, 5.742], [6.392, 8.9, 7.54], [5.436, 4.038, 5.826], [4.119, 4.517, 12.271], [6.679, 9.064, 11.742], [8.374, 1.951, 9.935], [0.161, 3.307, 5.794], [8.515, 2.015, 5.622], [4.698, 6.906, 11.927], [7.943, 6.636, 19.489], [0.999, 0.695, 11.31], [3.544, 2.357, 10.01], [9.039, 3.121, 13.204], [5.175, 2.136, 9.649], [7.073, 1.446, 6.052], [10.377, 5.223, 7.546], [4.625, 1.343, 8.25], [3.629, 8.592, 5.906], [8.614, 4.768, 9.544], [6.535, 8.962, 5.901], [9.963, 1.967, 6.324], [4.356, 5.309, 8.165], [1.69, 0.874, 13.781], [9.2, 5.596, 5.226], [2.242, 0.654, 15.306], [2.953, 10.265, 9.849], [5.155, 8.401, 11.445], [9.067, 10.069, 8.596], [1.372, 5.433, 5.274], [4.016, 4.548, 5.155], [2.956, 5.472, 7.367], [5.168, 4.098, 7.441], [2.117, 0.875, 7.771], [9.666, 1.633, 12.938], [3.246, 7.139, 5.334], [9.157, 5.873, 8.399], [4.474, 9.731, 12.119], [4.627, 7.739, 23.793], [3.555, 8.293, 17.183], [1.13, 10.554, 23.748], [6.263, 0.549, 19.775], [5.048, 9.319, 20.035], [1.129, 3.934, 22.258], [4.63, 9.185, 22.271], [8.227, 1.403, 19.239], [6.381, 5.349, 21.777], [2.831, 5.035, 19.584], [1.003, 7.893, 17.606], [6.439, 10.192, 17.88], [4.628, 3.933, 22.26], [6.576, 0.833, 13.132], [1.18, 3.948, 20.17], [6.381, 10.598, 21.787], [1.128, 5.299, 23.733], [8.127, 10.553, 23.748], [8.131, 5.3, 23.733], [2.879, 5.347, 21.777], [8.155, 3.941, 20.117], [8.814, 10.499, 15.497], [2.716, 1.587, 19.786], [8.126, 2.495, 23.789], [6.321, 8.773, 14.924], [8.126, 7.74, 23.792], [1.253, 10.11, 15.999], [6.378, 6.595, 23.363], [2.466, 8.551, 18.928], [4.627, 2.493, 23.791], [1.129, 9.187, 22.274], [9.83, 3.241, 19.252], [8.214, 1.0, 17.092], [2.88, 2.819, 21.976], [9.879, 8.072, 21.982], [8.129, 9.186, 22.272], [9.878, 10.599, 21.792], [6.412, 5.064, 19.592], [6.378, 8.072, 21.98], [2.878, 10.6, 21.789], [9.878, 6.594, 23.363], [9.877, 1.352, 23.372], [2.878, 6.595, 23.363], [0.826, 9.167, 20.084], [6.509, 8.077, 19.144], [1.129, 2.495, 23.788], [9.796, 10.449, 19.684], [6.378, 1.348, 23.37], [10.237, 9.625, 13.08], [7.532, 7.064, 15.774], [1.698, 6.719, 19.662], [4.606, 3.994, 15.33], [0.504, 1.567, 19.598], [6.241, 7.686, 17.21], [10.206, 4.989, 18.21], [9.878, 2.82, 21.978], [4.633, 10.551, 23.745], [4.704, 1.612, 19.924], [4.63, 5.299, 23.734], [2.878, 3.093, 18.452], [6.375, 4.523, 17.694], [2.724, 10.502, 18.736], [2.308, 6.869, 16.237], [9.88, 5.347, 21.776], [6.377, 2.82, 21.977], [8.127, 3.934, 22.259], [2.879, 8.073, 21.981], [4.62, 4.225, 20.189], [3.0, 3.722, 16.564], [2.879, 1.35, 23.371], [7.987, 9.381, 20.144], [1.129, 7.74, 23.792], [3.157, 5.526, 17.618], [6.519, 5.704, 14.563], [3.555, 6.811, 14.71], [10.0, 6.79, 18.854], [9.045, 7.499, 17.202], [3.789, 0.146, 15.482], [9.582, 10.007, 17.809], [1.45, 4.871, 15.893], [2.156, 8.874, 12.0], [5.131, 9.404, 16.342], [5.208, 6.674, 19.534], [8.447, 5.187, 16.064], [10.196, 4.157, 13.713], [6.598, 1.959, 16.51], [6.679, 3.822, 15.895], [0.876, 7.501, 12.805], [9.494, 2.652, 17.214], [10.18, 8.918, 16.037], [0.906, 7.511, 14.97], [4.696, 5.503, 13.892], [8.025, 9.769, 13.634], [8.221, 3.024, 14.618], [10.016, 4.111, 15.766]]}, "run_times": ["melt and quench of 2 cells with the learned potential PET-MAD, 64 runs (167 atoms): 2,131 to 6,857 s each on 4 vCPUs (AMD EPYC, Intel Xeon).", "r²SCAN relaxation, 127 runs (167 atoms): 118 to 1,053 s each on 16 vCPUs (AMD EPYC, Intel Xeon).", "HSE06 single point, 4 runs (167 atoms): 379 to 1,100 s each on 16 vCPUs (AMD EPYC)."]}